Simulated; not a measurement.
{"material": "amorphous SiO₂/largely crystalline HfO₂ with an oxide layer of 50% La and 50% Mo", "family": "dipole layers between amorphous silica and largely crystalline hafnia", "design": {"dopant": "La", "codopant": "Mo", "share": 50}, "added_cations_1e14_per_cm2": {"La": 3.63, "Mo": 3.63}, "method": "Learned potentials made this structure. NEP89 quenched the two films, and PET-MAD relaxed them, and then, with every mass set to 25 u, melted the middle of the stack at 5000 K, held it at 3200 K for 4.5 ps, cooled it to 1400 K in 9 ps and then to 100 K, and relaxed it. r²SCAN at 500 eV (PAW, Γ point, dipole correction) then relaxed it for up to 12 steps, towards 0.12 eV/Å. Atoms tagged 0 stayed where the potentials put them, and those tagged 2 moved as one body. The undoped stacks' and crystalline oxides' values were calculated beforehand in the DFT code, with the same PAW files. A threshold shift is the vacuum step of a blank, which is the same stack with a layer of HfO₂, less this stack's.", "check_against_measurements": "This method missed its check: for six elements, differences between mean shifts were 0.32 V off, where 0.25 was allowed and predicting no change gives 0.44. That supports a large change's direction, and not its size. The other quantities are unchecked. No measured shift was compared for Mo.", "limits": "There is no silicon channel, gate metal or fixed charge, and the layer was put at the interface by hand. The potentials have no explicit long-range electrostatics. PET-MAD's energies favour large dipoles more than r²SCAN's do, so it probably exaggerates differences between layers. The slab's free faces can set its gap. The melt's height is fixed by an assumed volume for each oxide, which the added thickness mostly repeats.", "note": "This is one small glass. Its step scatters from glass to glass by 0.6 to 1.2 V, depending on the layer, so only the mean of many is a prediction. A state's shares are as the DFT code divides it among the atoms, and another division would give other shares.", "zero_of_the_shifts": "The blank only adds HfO₂ to HfO₂, which should shift nothing, yet its vacuum step lies 0.26 ± 0.05 V from that of the stack with no layer, for an unknown cause. So the zero of these shifts is unsure by about that much, and those from the blank were mostly more negative than the measured ones.", "threshold_shift_of_all_cells_V": {"mean": -0.446, "standard_error": 0.066, "cells": 127, "mean_from_the_stack_with_no_layer": -0.179}, "r2SCAN": {"vacuum_step_hafnia_less_silica_eV": 0.444, "slab_gap_eV": 3.118, "highest_filled_state_shares": {"O": 0.95, "Si": 0.0, "Hf": 0.05, "La": 0.0, "Mo": 0.0}, "lowest_empty_state_shares": {"O": 0.38, "Si": 0.0, "Hf": 0.01, "La": 0.05, "Mo": 0.56}, "threshold_shift_V": -1.499, "largest_force_left_eV_per_angstrom": 0.051, "dopants": {"La": {"effective_coordination_number": 4.75, "oxygen_bond_angstrom": 2.385, "share_of_its_oxygens_on_Si": 0.0, "share_of_its_oxygens_on_Hf": 0.53}, "Mo": {"effective_coordination_number": 4.13, "oxygen_bond_angstrom": 1.802, "share_of_its_oxygens_on_Si": 0.0, "share_of_its_oxygens_on_Hf": 0.38}}, "Si_O_Si_bridges": 48, "oxygens_on_one_Si": 0, "O_O_bonds": 0}, "structure_from_the_learned_potentials": {"cell_angstrom": [10.5, 10.5, 30.0], "elements": "O Si O O O Si Si Si Si O O Si O O Si O O Si O O O Si O O O O O Si Si Si O O O O O Si O Si O Si O O O Si Si O O O Si Si O O Si O Si O O O O O O Si O O Si O O O O O O Si Hf O O Hf O Hf O Hf O O Hf O Hf O O O O O Hf Hf Hf O O Hf O O O Hf O Hf O Hf O O O O Hf Hf Hf Hf O Hf O O O Hf O O O O O Hf O Hf O O O O Hf O O O O Hf O O O O O Hf O O La Mo O O O O O La O O O O O O Mo O O Mo La O La O O O O Mo", "tags": "00010110100001111010110111100011010001011100000110011110100001100101011122221121112222111111222122112222111122111222211221212211111221112122221111111111111111111111111111", "positions_angstrom": [[9.705, 2.914, 5.156], [5.353, 4.503, 6.567], [2.316, 9.972, 5.681], [6.143, 3.714, 10.487], [0.91, 6.389, 7.497], [9.207, 6.259, 11.715], [5.249, 10.446, 11.581], [0.956, 6.766, 5.898], [1.62, 7.045, 11.517], [6.154, 0.969, 7.763], [7.594, 1.298, 5.595], [10.492, 2.656, 8.307], [0.578, 3.699, 7.211], [7.654, 8.62, 10.181], [4.927, 2.666, 10.755], [1.525, 7.245, 9.905], [2.192, 10.096, 10.071], [9.18, 1.547, 5.933], [5.298, 10.105, 9.989], [6.654, 5.392, 6.188], [1.082, 3.668, 11.549], [2.272, 9.921, 11.691], [1.204, 1.643, 8.685], [0.997, 0.253, 12.298], [8.13, 7.314, 12.389], [5.61, 1.555, 11.764], [9.088, 4.606, 11.943], [7.882, 5.614, 7.193], [3.874, 9.891, 6.218], [2.011, 6.292, 8.683], [0.176, 6.715, 12.149], [6.4, 6.282, 9.832], [5.508, 2.968, 6.05], [2.607, 5.797, 11.814], [10.183, 0.298, 5.584], [0.75, 9.684, 6.147], [4.953, 0.424, 5.515], [7.736, 7.176, 9.462], [9.308, 1.839, 7.532], [2.413, 4.411, 10.994], [10.15, 0.091, 10.048], [3.665, 3.463, 11.345], [0.666, 5.363, 5.075], [6.073, 1.426, 6.197], [3.725, 6.947, 6.38], [9.153, 5.271, 6.349], [5.13, 4.514, 8.188], [2.246, 4.825, 9.412], [10.022, 3.423, 11.236], [10.303, 4.247, 5.89], [4.221, 5.457, 5.923], [9.879, 3.353, 9.633], [0.987, 0.088, 9.101], [8.897, 9.914, 12.207], [6.314, 4.754, 9.269], [3.804, 10.355, 7.782], [9.507, 1.989, 11.863], [2.442, 7.147, 5.444], [4.506, 8.368, 6.143], [0.769, 9.697, 7.78], [0.193, 8.203, 5.681], [7.755, 8.822, 11.811], [6.333, 9.472, 12.298], [7.91, 7.113, 7.844], [4.909, 0.551, 8.732], [2.168, 8.39, 12.161], [7.689, 4.542, 8.415], [4.389, 1.926, 9.426], [3.37, 6.848, 7.976], [3.746, 10.366, 12.172], [9.036, 6.439, 10.112], [10.015, 0.429, 11.631], [0.898, 6.442, 24.487], [0.89, 2.44, 22.919], [0.898, 4.966, 23.103], [4.396, 1.188, 24.499], [0.879, 0.716, 19.256], [2.663, 10.044, 19.571], [2.648, 5.292, 24.919], [0.893, 2.156, 20.773], [4.308, 3.879, 15.541], [9.667, 8.812, 21.228], [6.145, 3.852, 23.393], [6.148, 0.04, 24.925], [0.894, 1.185, 24.499], [7.894, 10.219, 23.105], [9.643, 1.054, 21.041], [2.656, 3.57, 21.207], [2.603, 8.821, 21.239], [2.604, 6.277, 20.99], [6.165, 4.858, 19.542], [4.401, 2.172, 20.743], [7.896, 6.441, 24.49], [4.393, 7.689, 22.912], [0.896, 10.22, 23.098], [9.61, 4.831, 19.56], [2.645, 2.482, 24.873], [7.891, 2.442, 22.913], [2.694, 1.047, 20.968], [9.644, 10.077, 19.578], [6.148, 7.732, 24.867], [7.895, 1.19, 24.497], [4.397, 10.217, 23.11], [2.646, 3.85, 23.397], [9.624, 3.583, 21.232], [7.903, 0.779, 19.261], [6.106, 1.03, 20.993], [7.361, 7.27, 16.379], [6.146, 9.103, 23.395], [9.645, 9.106, 23.383], [6.165, 10.011, 19.568], [2.594, 4.819, 19.536], [9.37, 10.133, 17.463], [4.397, 6.436, 24.494], [2.64, 7.734, 24.864], [9.638, 2.486, 24.875], [7.892, 7.691, 22.904], [0.874, 7.406, 20.802], [6.181, 8.81, 21.256], [9.647, 5.297, 24.917], [4.395, 4.965, 23.104], [3.736, 0.75, 15.396], [9.646, 7.737, 24.854], [4.385, 7.387, 20.798], [4.393, 2.438, 22.914], [2.645, 9.103, 23.389], [0.836, 3.511, 19.261], [1.088, 1.338, 16.307], [4.378, 5.97, 19.242], [6.122, 6.294, 21.037], [7.887, 7.393, 20.797], [9.647, 0.042, 24.915], [6.146, 5.29, 24.918], [4.404, 8.788, 19.379], [5.93, 4.815, 17.441], [7.884, 2.159, 20.791], [2.641, 0.04, 24.918], [9.396, 4.756, 17.354], [7.896, 4.969, 23.102], [0.898, 7.691, 22.901], [6.143, 2.483, 24.868], [9.644, 3.854, 23.398], [6.119, 3.574, 21.187], [4.448, 0.777, 19.06], [7.673, 2.912, 14.008], [4.338, 5.244, 16.65], [9.657, 6.28, 21.029], [4.343, 3.424, 19.134], [6.49, 9.872, 17.41], [7.872, 5.968, 19.295], [10.226, 6.256, 15.175], [9.285, 2.109, 17.03], [7.77, 5.069, 15.001], [0.925, 8.686, 19.23], [0.859, 6.051, 19.146], [1.493, 9.207, 15.076], [9.459, 2.582, 14.902], [7.929, 3.442, 19.221], [2.197, 0.051, 15.952], [7.894, 8.736, 19.291], [7.098, 2.136, 16.093], [8.804, 5.971, 16.128], [1.255, 7.441, 17.075], [2.651, 5.21, 17.407], [5.146, 1.938, 16.99], [2.575, 9.644, 17.475], [4.315, 6.731, 15.818], [9.522, 7.634, 17.166], [8.091, 9.616, 15.188], [7.988, 9.02, 16.77]]}, "structure_after_r2SCAN": {"cell_angstrom": [10.5, 10.5, 30.0], "elements": "O Si O O O Si Si Si Si O O Si O O Si O O Si O O O Si O O O O O Si Si Si O O O O O Si O Si O Si O O O Si Si O O O Si Si O O Si O Si O O O O O O Si O O Si O O O O O O Si Hf O O Hf O Hf O Hf O O Hf O Hf O O O O O Hf Hf Hf O O Hf O O O Hf O Hf O Hf O O O O Hf Hf Hf Hf O Hf O O O Hf O O O O O Hf O Hf O O O O Hf O O O O Hf O O O O O Hf O O La Mo O O O O O La O O O O O O Mo O O Mo La O La O O O O Mo", "tags": "00010110100001111010110111100011010001011100000110011110100001100101011122221121112222111111222122112222111122111222211221212211111221112122221111111111111111111111111111", "positions_angstrom": [[9.705, 2.914, 5.156], [5.353, 4.503, 6.567], [2.316, 9.972, 5.681], [6.148, 3.702, 10.473], [0.91, 6.389, 7.497], [9.212, 6.257, 11.729], [5.251, 10.439, 11.567], [0.956, 6.766, 5.898], [1.629, 7.049, 11.513], [6.154, 0.969, 7.763], [7.594, 1.298, 5.595], [10.492, 2.656, 8.307], [0.578, 3.699, 7.211], [7.657, 8.619, 10.192], [4.927, 2.664, 10.744], [1.52, 7.24, 9.896], [2.204, 10.098, 10.048], [9.18, 1.547, 5.933], [5.305, 10.101, 9.973], [6.654, 5.392, 6.188], [1.093, 3.646, 11.524], [2.281, 9.928, 11.67], [1.204, 1.643, 8.685], [1.004, 0.254, 12.268], [8.126, 7.306, 12.39], [5.626, 1.553, 11.739], [9.106, 4.606, 11.916], [7.882, 5.614, 7.193], [3.874, 9.891, 6.218], [2.011, 6.292, 8.683], [0.183, 6.732, 12.14], [6.404, 6.282, 9.826], [5.508, 2.968, 6.05], [2.607, 5.796, 11.805], [10.183, 0.298, 5.584], [0.75, 9.684, 6.147], [4.953, 0.424, 5.515], [7.746, 7.18, 9.472], [9.308, 1.839, 7.532], [2.416, 4.411, 10.993], [10.147, 0.066, 10.037], [3.68, 3.472, 11.337], [0.666, 5.363, 5.075], [6.073, 1.426, 6.197], [3.725, 6.947, 6.38], [9.153, 5.271, 6.349], [5.13, 4.514, 8.188], [2.254, 4.826, 9.404], [10.026, 3.418, 11.231], [10.303, 4.247, 5.89], [4.221, 5.457, 5.923], [9.884, 3.372, 9.616], [0.984, 0.086, 9.104], [8.895, 9.913, 12.199], [6.316, 4.757, 9.271], [3.804, 10.355, 7.782], [9.506, 1.976, 11.803], [2.442, 7.147, 5.444], [4.506, 8.368, 6.143], [0.769, 9.697, 7.78], [0.193, 8.203, 5.681], [7.754, 8.814, 11.833], [6.323, 9.468, 12.276], [7.91, 7.113, 7.844], [4.909, 0.551, 8.732], [2.215, 8.394, 12.116], [7.689, 4.542, 8.415], [4.384, 1.924, 9.417], [3.37, 6.848, 7.976], [3.746, 10.407, 12.138], [9.04, 6.438, 10.118], [10.012, 0.421, 11.622], [0.248, 6.111, 24.215], [0.239, 2.108, 22.646], [0.247, 4.634, 22.831], [3.746, 0.857, 24.227], [0.235, 0.439, 18.958], [2.026, 9.743, 19.31], [1.997, 4.96, 24.647], [0.244, 1.848, 20.502], [3.638, 3.516, 15.53], [9.019, 8.499, 20.945], [5.495, 3.52, 23.121], [5.498, -0.292, 24.653], [0.244, 0.853, 24.226], [7.244, 9.887, 22.832], [9.006, 0.736, 20.77], [1.979, 3.25, 20.922], [1.96, 8.505, 20.964], [1.989, 5.966, 20.683], [5.556, 4.542, 19.289], [3.754, 1.863, 20.469], [7.246, 6.109, 24.217], [3.742, 7.357, 22.639], [0.246, 9.889, 22.825], [8.954, 4.548, 19.332], [1.994, 2.15, 24.601], [7.241, 2.11, 22.641], [2.046, 0.733, 20.696], [9.0, 9.778, 19.307], [5.498, 7.4, 24.594], [7.245, 0.858, 24.225], [3.747, 9.885, 22.838], [1.996, 3.518, 23.125], [8.993, 3.264, 20.966], [7.249, 0.481, 19.018], [5.45, 0.711, 20.736], [6.783, 7.008, 16.184], [5.495, 8.772, 23.122], [8.995, 8.774, 23.111], [5.523, 9.717, 19.294], [1.924, 4.504, 19.263], [8.747, 9.911, 17.196], [3.746, 6.104, 24.222], [1.989, 7.402, 24.592], [8.988, 2.154, 24.603], [7.241, 7.36, 22.632], [0.229, 7.105, 20.532], [5.549, 8.496, 20.968], [8.997, 4.965, 24.645], [3.745, 4.633, 22.832], [3.426, 0.388, 15.254], [8.996, 7.405, 24.582], [3.747, 7.08, 20.513], [3.742, 2.106, 22.642], [1.994, 8.771, 23.117], [0.155, 3.19, 18.953], [0.742, 1.039, 16.029], [3.748, 5.673, 18.846], [5.457, 5.986, 20.751], [7.243, 7.106, 20.523], [8.997, -0.29, 24.643], [5.496, 4.958, 24.645], [3.767, 8.489, 19.112], [5.39, 4.446, 17.213], [7.233, 1.843, 20.536], [1.991, -0.292, 24.646], [8.741, 4.511, 17.114], [7.245, 4.637, 22.83], [0.248, 7.359, 22.628], [5.493, 2.151, 24.596], [8.994, 3.522, 23.126], [5.461, 3.25, 20.924], [3.827, 0.492, 18.784], [7.405, 2.79, 13.833], [3.715, 4.934, 16.58], [9.009, 5.976, 20.795], [3.694, 3.147, 18.868], [5.884, 9.638, 17.12], [7.241, 5.69, 19.044], [9.806, 5.983, 15.038], [9.046, 1.881, 16.805], [7.32, 5.002, 14.619], [0.295, 8.399, 18.962], [0.193, 5.751, 18.907], [1.135, 8.956, 14.734], [9.218, 2.46, 14.711], [7.275, 3.156, 18.994], [1.837, -0.271, 15.702], [7.272, 8.437, 18.99], [6.78, 1.931, 15.8], [8.285, 5.776, 15.905], [0.721, 7.13, 16.8], [1.944, 4.938, 17.178], [4.817, 1.717, 16.782], [2.014, 9.283, 17.227], [3.707, 6.363, 15.651], [8.962, 7.425, 16.866], [7.542, 9.278, 14.892], [7.389, 8.776, 16.503]]}, "run_times": ["melt and quench of 2 cells with the learned potential PET-MAD, 64 runs (170 atoms): 2,538 to 6,444 s each on 4 vCPUs (AMD EPYC, Intel Xeon).", "r²SCAN relaxation, 128 runs (170 atoms): 143 to 1,009 s each on 16 vCPUs (AMD EPYC, Intel Xeon).", "HSE06 single point, 4 runs (170 atoms): 505 to 1,265 s each on 16 vCPUs (AMD EPYC, Intel Xeon)."]}